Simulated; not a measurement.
{"material": "amorphous Zn₀.₉Hf₀.₁O₀.₈N₀.₂ on Ge", "family": "amorphous insulators on silicon, germanium and other cubic channels", "design": {"channel": "Ge", "host": "Zn", "guest": "Hf", "share": 0.1, "nitrogen": 0.2}, "what": "one cell of amorphous Zn₀.₉Hf₀.₁O₀.₈N₀.₂", "formula": "Hf7Zn63N14O56", "method": "Quenched from the melt with the learned potential PET-MAD, which also gave the vibrations, and relaxed with its cell in r²SCAN (our DFT code). The gap with vibrations is from one snapshot, so its difference from the gap at rest is noisy. A gap is at Γ. It passes over one filled level for every 20 anions, and up to as many empty ones that are spread over fewer than ten atoms. The optical permittivity is from r²SCAN in VASP.", "check_against_measurements": {"summary": "This method failed its check, against internal photoemission from one group on 12 channels and photoemission from seven groups on silicon. Between channels, a change in the insulator's conduction edge over the channel's valence edge was 0.68 eV off (root mean square), where 0.5 was allowed and predicting no change gives 0.70. A change of insulator was 0.69 eV off for electrons, against 0.64, and 0.87 for holes, against 0.92. Without silica, both were about twice as far off as predicting no change. Against internal photoemission, the conduction edges of insulators other than silica lay 0.5 eV too low on silicon, on average, and 0.5 eV too high on germanium. Barriers for holes were 0.7 eV too high on average, and Al₂O₃'s and HfO₂'s on silicon 0.9 to 2.3 eV too high. Nine of the alloy channels weren't compared, SiGe among them. The channel's gap, which the barrier for electrons subtracts, is unchecked, as are the density, the permittivity and the bonds.", "properties": {}}, "caveats": ["By our own rule, a cell is partly crystallised if its cations' strongest Bragg peak is over half a perfect crystal's. Glassy ones have 0.15 to 0.4 of it, and some lie between.", "The hybrid's gaps of these glasses can miss those of real films by about 2 eV either way. Silica's is 9.9 eV against a measured 8.9 (Afanas'ev and Stesmans, 2000)."], "quench_ps": 15.0, "partly_crystallised": false, "density_g_cm3": 5.606, "optical_permittivity_zz": 4.5, "gap_ev": {"r2scan": 1.4, "hse06": 2.42, "dielectric_dependent_pbe0": 2.906, "dielectric_dependent_pbe0_with_vibrations": 2.796}, "cations": {"Hf": {"anions_around": 5.714, "median_bond_angstrom": 2.098}, "Zn": {"anions_around": 3.603, "median_bond_angstrom": 1.959}}, "largest_force_left_ev_angstrom": 0.023, "structure_from_learned_potential": {"lattice_angstrom": [[12.464, 0.0, 0.0], [0.0, 12.464, 0.0], [0.0, 0.0, 12.464]], "sites_fractional": [["O", 0.2357, 0.012, 0.9333], ["O", 0.8796, 0.9781, 0.3393], ["O", 0.1561, 0.857, 0.167], ["Zn", 0.0268, 0.9857, 0.6909], ["N", 0.7367, 0.6548, 0.6949], ["Zn", 0.7337, 0.1808, 0.8392], ["O", 0.3058, 0.4702, 0.0952], ["O", 0.4483, 0.08, 0.3493], ["O", 0.8258, 0.6564, 0.0969], ["O", 0.2493, 0.7654, 0.9347], ["Zn", 0.6164, 0.6839, 0.7835], ["N", 0.4868, 0.7611, 0.8106], ["Zn", 0.4467, 0.9116, 0.7737], ["Zn", 0.9693, 0.1658, 0.793], ["Hf", 0.9931, 0.9049, 0.1961], ["Zn", 0.5877, 0.3124, 0.9895], ["Zn", 0.5836, 0.0658, 0.9833], ["Zn", 0.2635, 0.5556, 0.6369], ["Zn", 0.074, 0.5502, 0.8158], ["Zn", 0.7344, 0.1962, 0.4227], ["Zn", 0.5492, 0.1489, 0.2536], ["Zn", 0.2168, 0.0326, 0.283], ["Zn", 0.4003, 0.5123, 0.9806], ["N", 0.2549, 0.0849, 0.5289], ["Zn", 0.7838, 0.5568, 0.203], ["Zn", 0.3643, 0.5695, 0.1999], ["Zn", 0.093, 0.517, 0.3962], ["N", 0.582, 0.4232, 0.628], ["Zn", 0.3612, 0.0571, 0.6231], ["O", 0.6396, 0.7972, 0.0586], ["Zn", 0.1473, 0.7797, 0.6606], ["Zn", 0.6059, 0.5326, 0.0217], ["O", 0.2999, 0.4074, 0.6723], ["O", 0.6759, 0.1382, 0.5622], ["N", 0.9533, 0.492, 0.7295], ["N", 0.0976, 0.1163, 0.7335], ["Zn", 0.8757, 0.6746, 0.3916], ["O", 0.709, 0.9262, 0.6541], ["N", 0.7981, 0.4238, 0.2663], ["Zn", 0.2777, 0.3935, 0.8339], ["O", 0.3375, 0.5486, 0.8465], ["N", 0.4703, 0.054, 0.7208], ["Zn", 0.8429, 0.4314, 0.4105], ["O", 0.7009, 0.1292, 0.2936], ["O", 0.0167, 0.8621, 0.0262], ["O", 0.9881, 0.243, 0.2685], ["N", 0.0948, 0.2914, 0.5135], ["O", 0.1425, 0.4483, 0.9155], ["O", 0.0747, 0.9804, 0.3382], ["O", 0.5173, 0.4315, 0.9139], ["Zn", 0.9531, 0.5247, 0.5876], ["Zn", 0.9516, 0.5875, 0.0362], ["Zn", 0.0335, 0.341, 0.9517], ["Zn", 0.2258, 0.3669, 0.5367], ["O", 0.6199, 0.8794, 0.3104], ["O", 0.5395, 0.2997, 0.2773], ["Zn", 0.2126, 0.1422, 0.8259], ["Zn", 0.6921, 0.3062, 0.6103], ["Zn", 0.1076, 0.6912, 0.2541], ["O", 0.7262, 0.3224, 0.771], ["Hf", 0.9719, 0.8915, 0.451], ["Hf", 0.325, 0.7025, 0.8122], ["Zn", 0.4775, 0.7707, 0.5616], ["O", 0.2593, 0.0838, 0.1246], ["Zn", 0.8669, 0.3796, 0.7781], ["Zn", 0.4397, 0.3838, 0.6039], ["N", 0.2542, 0.6612, 0.2842], ["O", 0.857, 0.7917, 0.4931], ["O", 0.2949, 0.9169, 0.3583], ["Hf", 0.1479, 0.4572, 0.1102], ["Hf", 0.4639, 0.921, 0.3566], ["O", 0.3672, 0.3125, 0.4793], ["O", 0.6136, 0.6994, 0.5282], ["O", 0.9868, 0.7739, 0.304], ["Zn", 0.757, 0.7116, 0.9662], ["Zn", 0.1139, 0.2949, 0.3584], ["O", 0.0265, 0.0563, 0.1408], ["Zn", 0.8015, 0.0557, 0.6048], ["Zn", 0.2737, 0.2135, 0.0223], ["N", 0.8075, 0.3092, 0.502], ["O", 0.4526, 0.7476, 0.3832], ["O", 0.2885, 0.8445, 0.7229], ["O", 0.5789, 0.1973, 0.8959], ["O", 0.9608, 0.6473, 0.8918], ["O", 0.2225, 0.5248, 0.4824], ["Zn", 0.6182, 0.7319, 0.3794], ["Zn", 0.9568, 0.1037, 0.3079], ["O", 0.8143, 0.8392, 0.894], ["Zn", 0.7423, 0.7793, 0.6008], ["O", 0.4301, 0.5192, 0.3404], ["O", 0.124, 0.4318, 0.2675], ["Zn", 0.6652, 0.3624, 0.2332], ["Zn", 0.4442, 0.371, 0.3619], ["O", 0.4813, 0.6113, 0.0947], ["N", 0.9487, 0.5464, 0.4419], ["Zn", 0.7425, 0.7766, 0.1829], ["Zn", 0.2003, 0.8981, 0.8413], ["Zn", 0.1316, 0.9884, 0.0431], ["Zn", 0.6423, 0.5637, 0.6064], ["Zn", 0.5469, 0.8143, 0.9406], ["O", 0.4711, 0.9538, 0.9423], ["O", 0.9192, 0.2742, 0.8826], ["Zn", 0.3322, 0.1652, 0.4166], ["Hf", 0.3455, 0.6269, 0.4166], ["O", 0.1459, 0.2913, 0.069], ["Zn", 0.9505, 0.2935, 0.5296], ["Zn", 0.7917, 0.9368, 0.0178], ["Zn", 0.2108, 0.9463, 0.4854], ["Zn", 0.2895, 0.8068, 0.2406], ["Zn", 0.113, 0.1857, 0.1754], ["O", 0.8286, 0.9034, 0.1568], ["O", 0.1778, 0.6446, 0.7308], ["O", 0.2146, 0.1891, 0.3055], ["Zn", 0.5921, 0.4214, 0.784], ["O", 0.1086, 0.841, 0.5277], ["Zn", 0.7598, 0.9508, 0.7973], ["O", 0.7417, 0.6774, 0.3023], ["Zn", 0.7326, 0.9796, 0.2931], ["O", 0.0596, 0.8605, 0.7734], ["Zn", 0.4998, 0.7574, 0.1346], ["N", 0.4168, 0.8749, 0.1797], ["O", 0.6539, 0.4018, 0.0849], ["O", 0.5017, 0.0963, 0.1114], ["O", 0.9414, 0.0023, 0.5635], ["O", 0.979, 0.4338, 0.0741], ["Zn", 0.5806, 0.019, 0.6101], ["N", 0.317, 0.2425, 0.8781], ["Zn", 0.141, 0.7553, 0.0408], ["O", 0.677, 0.5988, 0.9053], ["Hf", 0.3863, 0.9933, 0.075], ["O", 0.488, 0.9201, 0.5206], ["Zn", 0.9681, 0.8049, 0.887], ["Zn", 0.4417, 0.1675, 0.8216], ["O", 0.095, 0.6194, 0.1069], ["O", 0.3668, 0.663, 0.5808], ["Zn", 0.1402, 0.165, 0.5921], ["Zn", 0.916, 0.3603, 0.1953], ["O", 0.7229, 0.038, 0.9314], ["O", 0.8367, 0.0911, 0.7562], ["Zn", 0.8513, 0.6063, 0.7785]]}, "structure_after_r2scan": {"lattice_angstrom": [[12.206, 0.096, 0.191], [0.096, 12.383, 0.165], [0.191, 0.165, 12.667]], "sites_fractional": [["O", 0.2459, 0.0047, 0.9367], ["O", 0.8764, 0.9813, 0.3424], ["O", 0.1419, 0.8529, 0.1609], ["Zn", 0.0087, 0.9943, 0.6971], ["N", 0.7369, 0.6438, 0.6953], ["Zn", 0.7546, 0.178, 0.8455], ["O", 0.305, 0.4692, 0.0954], ["O", 0.4462, 0.0812, 0.3416], ["O", 0.8276, 0.667, 0.1073], ["O", 0.2378, 0.7636, 0.9325], ["Zn", 0.6181, 0.6769, 0.7905], ["N", 0.4864, 0.7559, 0.8225], ["Zn", 0.4543, 0.9072, 0.7772], ["Zn", 0.9884, 0.1725, 0.8033], ["Hf", 0.9873, 0.9169, 0.2063], ["Zn", 0.5954, 0.2983, 0.9885], ["Zn", 0.6038, 0.0578, 0.9871], ["Zn", 0.2598, 0.5586, 0.633], ["Zn", 0.074, 0.5476, 0.8173], ["Zn", 0.7303, 0.1994, 0.4175], ["Zn", 0.5405, 0.1557, 0.2395], ["Zn", 0.2247, 0.0396, 0.2795], ["Zn", 0.4089, 0.5106, 0.9834], ["N", 0.253, 0.0749, 0.5249], ["Zn", 0.778, 0.5678, 0.2116], ["Zn", 0.3637, 0.5599, 0.2012], ["Zn", 0.0898, 0.5214, 0.3949], ["N", 0.5778, 0.4183, 0.631], ["Zn", 0.357, 0.0454, 0.6211], ["O", 0.6347, 0.7936, 0.0645], ["Zn", 0.1525, 0.7835, 0.6587], ["Zn", 0.6277, 0.5162, 0.0181], ["O", 0.2934, 0.4087, 0.6733], ["O", 0.6752, 0.1354, 0.5568], ["N", 0.9545, 0.4935, 0.7319], ["N", 0.1104, 0.1087, 0.7381], ["Zn", 0.8713, 0.6816, 0.3959], ["O", 0.709, 0.9271, 0.6628], ["N", 0.7828, 0.4311, 0.2733], ["Zn", 0.2797, 0.3947, 0.8368], ["O", 0.3426, 0.544, 0.8508], ["N", 0.4662, 0.049, 0.7167], ["Zn", 0.8353, 0.4387, 0.4126], ["O", 0.6949, 0.1456, 0.2876], ["O", 0.0061, 0.882, 0.0117], ["O", 0.9843, 0.2464, 0.2777], ["N", 0.0938, 0.2876, 0.5132], ["O", 0.1394, 0.4464, 0.9198], ["O", 0.0755, 0.987, 0.3371], ["O", 0.5313, 0.4285, 0.9183], ["Zn", 0.9441, 0.5325, 0.5922], ["Zn", 0.9448, 0.586, 0.0402], ["Zn", 0.0257, 0.3417, 0.9604], ["Zn", 0.2184, 0.3689, 0.5441], ["O", 0.6237, 0.8858, 0.2998], ["O", 0.5168, 0.3083, 0.2485], ["Zn", 0.2234, 0.1459, 0.8255], ["Zn", 0.6903, 0.3009, 0.609], ["Zn", 0.1023, 0.6929, 0.2511], ["O", 0.7311, 0.3113, 0.7637], ["Hf", 0.9712, 0.8898, 0.455], ["Hf", 0.3205, 0.6995, 0.8172], ["Zn", 0.4673, 0.775, 0.5577], ["O", 0.2603, 0.085, 0.1231], ["Zn", 0.8675, 0.3776, 0.7734], ["Zn", 0.4355, 0.3791, 0.601], ["N", 0.2519, 0.6603, 0.2806], ["O", 0.8535, 0.7942, 0.5023], ["O", 0.2939, 0.9141, 0.3484], ["Hf", 0.1442, 0.4582, 0.1118], ["Hf", 0.4651, 0.9215, 0.3488], ["O", 0.3648, 0.3085, 0.4822], ["O", 0.6092, 0.7029, 0.5351], ["O", 0.9837, 0.7799, 0.3112], ["Zn", 0.7554, 0.7204, 0.9807], ["Zn", 0.1157, 0.299, 0.3598], ["O", 0.0247, 0.0625, 0.1382], ["Zn", 0.8024, 0.0569, 0.6052], ["Zn", 0.2751, 0.2175, 0.0229], ["N", 0.8026, 0.3079, 0.496], ["O", 0.4543, 0.7476, 0.3768], ["O", 0.2925, 0.8426, 0.7226], ["O", 0.5871, 0.1884, 0.8928], ["O", 0.9625, 0.6433, 0.8964], ["O", 0.2182, 0.5247, 0.4828], ["Zn", 0.617, 0.7329, 0.3868], ["Zn", 0.9593, 0.1094, 0.3317], ["O", 0.8157, 0.8365, 0.8917], ["Zn", 0.7367, 0.7779, 0.6106], ["O", 0.4308, 0.516, 0.341], ["O", 0.1213, 0.4351, 0.2688], ["Zn", 0.6567, 0.3629, 0.2282], ["Zn", 0.4349, 0.3637, 0.358], ["O", 0.4909, 0.5964, 0.0949], ["N", 0.942, 0.5493, 0.4467], ["Zn", 0.73, 0.7951, 0.1898], ["Zn", 0.1991, 0.9069, 0.8351], ["Zn", 0.1286, 0.9931, 0.0396], ["Zn", 0.6373, 0.5621, 0.611], ["Zn", 0.5458, 0.8116, 0.9467], ["O", 0.4851, 0.9591, 0.9363], ["O", 0.9159, 0.2712, 0.8869], ["Zn", 0.3305, 0.1635, 0.4181], ["Hf", 0.3423, 0.6269, 0.411], ["O", 0.1431, 0.2926, 0.0723], ["Zn", 0.9462, 0.2918, 0.5269], ["Zn", 0.8478, 0.942, 0.0068], ["Zn", 0.2105, 0.9398, 0.478], ["Zn", 0.2833, 0.8083, 0.2314], ["Zn", 0.1079, 0.1874, 0.1801], ["O", 0.826, 0.9172, 0.1572], ["O", 0.179, 0.645, 0.7336], ["O", 0.2181, 0.1943, 0.3029], ["Zn", 0.5868, 0.408, 0.7819], ["O", 0.1098, 0.8303, 0.522], ["Zn", 0.7628, 0.9524, 0.801], ["O", 0.7414, 0.6876, 0.3069], ["Zn", 0.7329, 0.9966, 0.279], ["O", 0.061, 0.8647, 0.7675], ["Zn", 0.4933, 0.7431, 0.1338], ["N", 0.415, 0.8713, 0.1674], ["O", 0.6752, 0.3796, 0.0768], ["O", 0.5059, 0.0937, 0.1043], ["O", 0.9481, 0.0102, 0.5564], ["O", 0.9713, 0.4324, 0.0804], ["Zn", 0.5791, 0.0166, 0.6053], ["N", 0.3249, 0.2433, 0.8801], ["Zn", 0.1252, 0.7582, 0.0374], ["O", 0.7024, 0.5985, 0.9102], ["Hf", 0.3882, 0.9935, 0.0645], ["O", 0.4878, 0.9225, 0.5104], ["Zn", 0.9717, 0.7978, 0.8764], ["Zn", 0.451, 0.1594, 0.8212], ["O", 0.0887, 0.6204, 0.1084], ["O", 0.3582, 0.667, 0.5699], ["Zn", 0.1396, 0.1591, 0.5922], ["Zn", 0.9044, 0.3616, 0.2039], ["O", 0.7504, 0.0432, 0.9367], ["O", 0.8605, 0.0811, 0.7502], ["Zn", 0.8411, 0.5973, 0.7977]]}, "run_times": ["r²SCAN and HSE06 on the channel's crystal in our DFT code (8 atoms): 44 s on 16 vCPUs (Intel Xeon).", "melt, quench and vibrations of the glass with PET-MAD, 6 runs (140 atoms): 2,527 to 3,465 s each on 4 vCPUs (AMD EPYC).", "r²SCAN relaxation of the glass in our DFT code, 6 runs (140 atoms): 494 to 1,724 s each on 16 vCPUs (AMD EPYC, Intel Xeon).", "levels of the glass in our DFT code, once with HSE06 and twice with dielectric-dependent PBE0, 6 runs (140 atoms): 813 to 2,065 s each on 16 vCPUs (AMD EPYC, Intel Xeon).", "melt and quench of the insulator on the channel with PET-MAD, 10 runs (273 atoms): 650 to 1,771 s each on 16 vCPUs (AMD EPYC, Intel Xeon).", "r²SCAN relaxation of the stack in our DFT code, 10 runs (273 atoms): 376 to 1,138 s each on 16 vCPUs (Intel Xeon)."]}